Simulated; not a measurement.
{"formula": "AgZnPdF6", "space_group": "C2/c", "property": "lattice thermal conductivity", "of": {"temperature_K": 600}, "method": {"name": "the phonons' Boltzmann equation with three-phonon, four-phonon and isotope scattering but none by spins, and wave-like tunnelling between branches, on forces from r²SCAN", "program": "The DFT code, phono3py 4.13 and FourPhonon 1.3, with our own scripts for the force constants", "known_error": "In our tests near 300 K, some in PBEsol, crystals that were too anharmonic for this method or had imaginary modes came out at 0.3 to 4 times the measured value."}, "notes": ["The crystal is taken as perfectly ordered, and any mixing of its elements on one kind of site, as in a solid solution, would usually lower the conductivity, and greatly if their masses differ widely.", "The forces are those of the antiferromagnetic state that was calculated, at 0 K. Heat that the spins carry is left out, and so is their scattering of phonons. That scattering would lower the lattice's part, above all where the spins are disordered. In our test at 300 K, MnF₂, MnO and MnTe, and NiO and Fe₂O₃ with a U, came out at 0.7 to 1.4 times their measured conductivities, but Cr₂O₃ at 3.4 times.", "An element's sites are numbered in the order in which the structure lists them.", "Wavevectors q are in the reciprocal axes of the conventional cell.", "The remaining notes are on the crystal's structure and ground state.", "r²SCAN can choose the wrong magnetic order, or give one to a crystal that really has none."], "caution": "Some of these results are doubtful; see the notes after them.", "values": {"conductivity_W_per_m_K": null}, "structure": {"cell": {"a": 5.498, "b": 9.176, "c": 10.044, "beta": 90.02}, "sites": [["Ag", "4a", 0, 0, 0], ["Zn", "4e", 0, 0.3248, 0.25], ["Pd", "4e", 0, 0.6627, 0.25], ["F", "8f", 0.1415, 0.4999, 0.6459], ["F", "8f", 0.1628, 0.1802, 0.1351], ["F", "8f", 0.1712, 0.1839, 0.646]], "relaxed_in": "r²SCAN", "starting_structure": "a calculated one from the Alexandria database"}, "ground_state": {"method": "r²SCAN", "program": "dft", "energy_above_hull_meV_per_atom": 53, "magnetic_order": "antiferromagnetic", "kind_of_order_is_decided_in_this_method": false}, "notes_on_the_results": {"notes": ["The conductivity isn't settled, since in displacements as large as thermal motion's at 600 K the cubic forces are 33.1% of the harmonic ones, and we trust force constants of the lattice at rest only up to 30%. The fitted force constants give no imaginary phonon.", "Its phonons' widths are on average 13.4% of their frequencies, where we trust this perturbation theory only up to 8%. The solution itself came to 0.92 W/(m K), as a mean over directions. That and the figures below may be far off, and count as no values. In our tests, crystals that were too anharmonic mostly came out at 0.4 to 0.9 times their measured conductivities, but CuI at 4 times. The force constants were fitted to the forces in 40 randomly displaced supercells, with Born charges found by perturbation theory with PBEsol+U, on the crystal as relaxed in that, with a U of 3.5 eV on Pd.", "By direction, the solution came to 0.98 W/(m K) along a, 1.18 along b and 0.61 along c.", "The heat capacity is 2.84 MJ/(m³ K). In displacements as large as classical thermal motion's, the cubic forces are 33% of the harmonic ones. The strongest bonds set that figure, which says little of a loosely held atom. Over all the modes, most of which carry little heat, the phonons' widths are on average 13.4% of their frequencies. Four-phonon collisions make 23% of the scattering of those that carry the heat.", "Half of the heat is carried by phonons below 43 cm⁻¹, and nine tenths below 119, in a spectrum that reaches 526 and whose widest gap runs from 433 to 487. Half is carried by free paths of over 2.7 nm, in modes that hold 1.5% of the heat capacity. Half is carried by phonons that are faster than 1.5 km/s, and half by those that live longer than 1.6 ps. These medians follow whichever modes still carry the heat, so more scattering can raise them.", "By frequency, in steps of 20 cm⁻¹ from zero, the shares of the heat are 15, 31, 23, 12, 5, 4, 1, 1, 2 and 1%, with 4% above 200. By branch, counted from the lowest at each wavevector, the first 6 carry 18, 20, 20, 8, 8 and 6%, and the other 48 together 20%.", "These are the 8 modes with the largest shares of the heat on this mesh of 350 wavevectors, each with its number of equivalent wavevectors, its frequency, speed and lifetime, and their joint share: branch 3 at q = (0, 1/5, 0), ×2, 33 cm⁻¹, 4.4 km/s, 5.8 ps, 4.1%; branch 3 at q = (1/7, 0, 0), ×2, 35 cm⁻¹, 3.8 km/s, 3.5 ps, 2.2%; branch 3 at q = (0, 0, 1/5), ×2, 19 cm⁻¹, 2.8 km/s, 8.7 ps, 2.2%; branch 2 at q = (1/7, 0, 0), ×2, 14 cm⁻¹, 1.7 km/s, 13 ps, 1.8%; branch 1 at q = (0, 1/5, 0), ×2, 11 cm⁻¹, 1.5 km/s, 20 ps, 1.5%; branch 2 at q = (1/7, 1/5, 1/5), ×4, 23 cm⁻¹, 1.9 km/s, 6.5 ps, 1.5%; branch 3 at q = (0, 1/5, 1/5), ×4, 38 cm⁻¹, 3.2 km/s, 2.3 ps, 1.4%; branch 3 at q = (1/7, 1/5, 0), ×4, 46 cm⁻¹, 3.3 km/s, 1.8 ps, 1.4%. The modes nearest Γ also stand for the longer waves that the mesh misses, so their shares, and those of the lowest frequencies, depend on the mesh. The four-phonon rates are sampled at random, so the lifetime and share of a mode that is scattered mostly that way can be far off.", "It would be 16% higher without four-phonon scattering, the same with one isotope of each element, and the same by relaxation times. Tunnelling between modes gives 51% of it, or 0.47 W/(m K), which is left out of the shares of the heat above. Our own correction for the longest sound waves, which phono3py's mesh samples poorly, gives 6% of the conductivity. In grains of 100 nm, whose walls scatter every phonon, it is 0.89 W/(m K), or 97% as much. That includes 0.47 W/(m K) of tunnelling, which was calculated again with the walls' scattering added to the modes' widths. Of the heat in those grains, tunnelling aside, half is carried below 46 cm⁻¹ and nine tenths below 123, and the lowest three branches carry 56%. With tunnelling, the conductivity within such a grain is 0.95 W/(m K) along a, 1.14 along b and 0.59 along c. Tunnelling isn't calculated again for the mean values without four-phonon scattering and with one isotope of each element, but is held at 0.47 W/(m K).", "By the fitted force constants, the lowest optical mode at Γ is 45 cm⁻¹, moving the atoms mostly along a, with 40% of its kinetic energy on F (14% on F1 and 14% on F3), 37% on Pd and 23% on Zn; and the lowest mode of the waves that double the cell, at q = (0, 0, 1/2), is 28 cm⁻¹, moving the atoms mostly along a, with 32% of its kinetic energy on F (11% on F2 and 11% on F1), 29% on Pd, 21% on Ag and 18% on Zn. Under 40 cm⁻¹ the fit can be off by tens of cm⁻¹, and can hide a weak instability. A mode can be low because its atoms are heavy, so these shares needn't show which atom is held most loosely.", "At 600 K its phonons are strongly damped. Heat then also shifts their frequencies, which is left out, and can change the value by a third or more.", "A separate calculation of its harmonic spectrum, by frozen waves, found no imaginary mode at its own wavevectors.", "The remaining notes are on the crystal's structure and ground state.", "The crystal's relaxation began in space group P-31c with 18 atoms in the primitive cell, and didn't keep that symmetry.", "The magnetic order is undecided, since the states that were compared may fill their orbitals differently.", "Against the structure on which the magnetic orders were first compared, the lowest one's relaxation strains the crystal by up to 2.4% and shifts atoms by up to 0.12 Å.", "Without a U, the gap in r²SCAN of a compound with moments on an open d shell can be several times too narrow."]}, "run_times": {"this_property": ["Drawing of randomly displaced supercells: 3 s on 4 vCPUs (AMD EPYC).", "r²SCAN single point, 42 runs (spin-polarised): from 2.2 min (108 atoms, 18 k-points) to 8.5 min (180 atoms, 12 k-points) on 16 vCPUs (AMD EPYC), summing to 3.5 h.", "r²SCAN single point, 2 runs (180 atoms, 32 k-points, spin-polarised): 6.3 to 12 min each on 32 vCPUs.", "PBEsol+U single point, 4 runs (36 atoms, spin-polarised): from 10 s (24 k-points) to 31 s (96 k-points) on 16 vCPUs (AMD EPYC), summing to 78 s.", "PBEsol+U search for the lowest filling of the orbitals (36 atoms, 6 k-points, spin-polarised, light settings): 1.7 min on 4 vCPUs (AMD EPYC).", "PBEsol+U relaxation (36 atoms, 54 k-points, spin-polarised, 8 steps): 46 s on 16 vCPUs (AMD EPYC).", "PBEsol+U single point with band energies, 2 runs (36 atoms, 90 k-points, spin-polarised): 45 s (bands at 30 k-points) and 67 s (bands at 94 k-points) on 16 vCPUs (AMD EPYC).", "PBEsol+U DFPT permittivity and Born charges with their ground state (36 atoms, 90 k-points, further k-points of its own for the field's response, spin-polarised): 3.0 min on 16 vCPUs (AMD EPYC).", "phono3py and FourPhonon, phonon Boltzmann transport with three-phonon scattering and randomly sampled four-phonon processes, after a fit of force constants to given forces (18 atoms, 350 three-phonon q-points): 4.7 min on 16 vCPUs (AMD EPYC).", "Together these used 70 vCPU-hours."]}}